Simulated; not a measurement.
{"formula": "CsPbBr3", "space_group": "Pnma", "property": "the electronic and static permittivities, Born charges and optical vibrations at Γ", "method": {"name": "the dielectric response, starting from the crystal as relaxed in B3LYP", "program": "our DFT code", "run_in": "B3LYP", "by_quantity": ["birefringence: B3LYP, of the electrons alone, at long wavelengths; in size", "refractive index: B3LYP, of the electrons alone, at long wavelengths"], "in_general": "Perturbation theory gives the electronic permittivity and, except in most magnets, the Born charges. Where it can't take the ground state's functional, another stands in. Harmonic vibrations give the ions' part. Against measurements, r²SCAN's electronic permittivity was typically 5% off (HSE06's 2%), at worst 31% high or 66% low, and the top frequency 3%. Across 120 crystals, r²SCAN's static permittivity was typically 4% off below 20, and 21% above. Our DFT code gives the electrons' response and force constants. A repeat uses VASP. Our own scripts take slopes where runs give only forces or Berry phases, impose symmetry and sum rules, find the modes, and apply Gonze and Lee's formulas.", "caveats": ["Our DFT code calculated the response to a field and the vibrations at Γ by perturbation theory in B3LYP, for the relaxed crystal. The force constants come from a coarser k-mesh than usual, and are corrected by the change that r²SCAN shows between the two. The field's k-mesh was a little too coarse. So the response is corrected by two thirds of the change that r²SCAN shows from that mesh to a converged one, since HSE06's electronic permittivity changed by about that share in our tests."]}, "caution": "Some of these results are doubtful; see the notes after them.", "structure": {"cell": {"a": 8.621, "b": 11.997, "c": 8.382}, "sites": [["Cs", "4c", 0.0562, 0.25, 0.4844], ["Pb", "4a", 0, 0, 0], ["Br", "4c", 0.4834, 0.25, 0.5769], ["Br", "8d", 0.2084, 0.5399, 0.7062]], "relaxed_in": "B3LYP", "starting_structure": "a measured one from the Crystallography Open Database"}, "values": {"electronic_permittivity": 3.7, "static_permittivity": null, "refractive_index": 1.923, "birefringence": 0.015, "lowest_optical_vibration_at_Γ_in_cm⁻¹": 18, "highest_vibration_at_Γ_without_the_longitudinal_shift_in_cm⁻¹": 141, "highest_vibration_at_Γ_with_the_longitudinal_shift_in_cm⁻¹": 141}, "notes_on_the_results": {"notes": ["Our DFT code calculated the response to a field and the vibrations at Γ by perturbation theory in B3LYP, for the relaxed crystal. The force constants come from a coarser k-mesh than usual, and are corrected by the change that r²SCAN shows between the two. The field's k-mesh was a little too coarse. So the response is corrected by two thirds of the change that r²SCAN shows from that mesh to a converged one, since HSE06's electronic permittivity changed by about that share in our tests. Uncorrected, its mean is 3.63.", "Electronic permittivity ε∞, with the ions held: 3.71 along a, 3.72 along b and 3.66 along c, with a mean of 3.70. Well below the gap and above the vibrations, the mean gives a refractive index of 1.923, and the birefringence is 0.015.", "Born charges in e, as means over directions: Cs +1.27, Pb +3.90, Br1 −1.73 (principal values −3.62, −0.85 and −0.73), Br2 −1.72 (principal values −3.56, −0.81 and −0.79).", "The static permittivity is too unsure to count as a result. It rests on a soft polar vibration, at about 25 cm⁻¹, which may need a finer k-mesh than this calculation has. As calculated, the static permittivity would be 80.6 along a, 50.9 along b and 70.4 along c, with a mean of 67.3. The lowest vibration that adds 0.1 or more is at 24 cm⁻¹ (kinetic energy 92% Pb). The polar vibrations' mean frequency, weighted by what each adds and taken over inverse squares, is only roughly 28 cm⁻¹.", "Optical vibrations at Γ, without the longitudinal shift, run from 18 to 141 cm⁻¹, and number 57. The lowest one's kinetic energy is 37% Br, 36% Pb and 28% Cs, and the highest one's 100% Br. With the field that a long polar wave brings, the polar vibrations reach 134 cm⁻¹ at most, so the highest frequency is still the 141 of one that isn't polar."], "on_the_method": {"caveats": ["The static permittivity is too unsure to count as a result. It rests on a soft polar vibration, at about 25 cm⁻¹, which may need a finer k-mesh than this calculation has."]}}, "run_times": {"this_calculation": ["Our DFT code, B3LYP DFPT Γ-point phonons with their ground state (20 atoms, 4 k-points): 17 min on 32 vCPUs (AMD EPYC).", "Our DFT code, r²SCAN DFPT Γ-point phonons with their ground state, 2 runs (20 atoms): 2.0 min (4 k-points) and 10 min (24 k-points) on 16 vCPUs.", "Our DFT code, B3LYP single point (20 atoms, 8 k-points): 2.5 min on 16 vCPUs (AMD EPYC).", "Our DFT code, B3LYP DFPT permittivity and Born charges with their ground state (20 atoms, 8 k-points): 16 min on 32 vCPUs (AMD EPYC).", "Our DFT code, r²SCAN DFPT permittivity and Born charges with their ground state, 2 runs (20 atoms): 2.2 min (8 k-points) and 6.8 min (24 k-points, 384-point k-mesh for the field's response in a reduced basis) on 16 vCPUs (AMD EPYC).", "Together these used 24 vCPU-hours."]}}